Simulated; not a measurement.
{"formula": "CdInPS", "space_group": "R3m", "property": "point defect", "of": {"defect": "N on S's site"}, "method": {"name": "HSE06 supercell at one k-point, with the atoms held where r²SCAN+rVV10 left them after a search in PBEsol, and corrected for its size", "program": "VASP 6.6.1, with our DFT code for the band gap and the permittivities, and pydefect 0.10.1 for the correction"}, "notes": ["Charges from +3 to −1 were calculated, in a supercell of 48 atoms whose images lie 11.0 Å apart. There, at one mean-value k-point, away from Γ, VASP relaxed 16 defect structures with PBEsol, and then, with r²SCAN+rVV10, the best at each charge that the defect held. A relaxation stops, often at its first step in the second functional, once it is predicted to gain under 4 meV more in the first or 8 meV in the second, and that gain is counted. One that runs out of steps may have up to 50 meV left. The size correction (after Kumagai and Oba) uses a static permittivity of 10.6 to 10.8 by axis.", "Only the nearest neighbours are listed, so longer bonds may be left out.", "A shallow level's depth isn't the hybrid's own, since the model takes its mass and permittivity from the study in r²SCAN.", "The remaining notes are on the crystal's structure and ground state.", "The gap in r²SCAN+rVV10 is typically 20 to 30% too narrow, by our tests."], "caution": "Some of these results are doubtful; see the notes after them.", "structure": {"cell": {"a": 4.148, "c": 20.371}, "sites": [["Cd", "3a", 0, 0, 0], ["In", "3a", 0, 0, 0.4966], ["P", "3a", 0, 0, 0.1242], ["S", "3a", 0, 0, 0.6208]], "relaxed_in": "r²SCAN+rVV10", "starting_structure": "a calculated one, made by putting other elements into a structure from the Materials Project or the Crystallography Open Database and relaxing it with the learned potential PET-OMat"}, "values": {"host_band_gap_eV": 1.58, "stable_charges": [0, -1], "transition_levels": [{"charges": "0/-1", "above_valence_band_eV": 0.06, "below_conduction_band_eV": 1.52, "kind": "shallow acceptor"}]}, "ground_state": {"method": "r²SCAN+rVV10", "program": "our DFT code", "energy_above_hull_meV_per_atom": 12, "magnetic_order": "none"}, "notes_on_the_results": {"notes": ["VASP then ran HSE06 on two of the defect's structures and on the perfect cell, with the atoms held. Those are the states that were stable in r²SCAN or might become so, and the hybrid hasn't tested any other charge. The valence-band top is the perfect cell's highest level, moved by r²SCAN's step from its k-point to the true top, and the gap of 1.6 eV is HSE06's by our DFT code.", "As the Fermi level rises through the gap, the defect's charge goes from 0 to −1. (0/−1) is shallow: no deeper state of its hole was found, and a hydrogen-like model with a calculated band mass of 0.47 free-electron masses binds it by roughly 0.056 eV. No positive state was found to be stable in the gap.", "Counting from the valence-band top, the study from r²SCAN+rVV10's energies, in the same gap, has (0/−1) shallow, about 0.056 eV from the valence-band top by a hydrogen-like model.", "At a charge of −1, it has 1 In at 2.14 Å and 3 Cd at 2.21 Å, where S had 1 In at 2.53 Å and 3 Cd at 2.57 Å.", "In HSE06 some of the charge is in a band at a charge of 0, so that state is left out.", "These further numbers aren't settled. A state at a charge of 0 isn't counted, since some of the charge is in a band. If it is counted, then by HSE06's own states, at 0 and −1, (0/−1) lies 0.12 eV above the valence-band top. The energy of so spread a hole depends on the cell. At its one k-point, the perfect crystal's highest filled level lies 0.23 eV below the valence-band top, and the hole gains up to 0.11 eV by exchange with itself."], "on_the_method": {"known_error": "Only two deep acceptors' levels were checked, which were 0.06 and 0.13 eV deeper than measured."}}, "run_times": {"this_property": ["Our DFT code, r²SCAN single point, 2 runs (4 atoms): 5 s (108 k-points) and 9 s (392 k-points) on 4 vCPUs (AMD EPYC).", "Our DFT code, r²SCAN single point with band energies, 2 runs (4 atoms, 108 k-points): 5 s (bands at 3 k-points) and 8 s (bands at 68 k-points) on 4 vCPUs (AMD EPYC).", "Our DFT code, HSE06 single point (4 atoms, 196 k-points): 12 s on 16 vCPUs (AMD EPYC).", "Our DFT code, r²SCAN single point with band energies (4 atoms, 196 k-points, bands at 4 k-points): 5 s on 4 vCPUs (AMD EPYC 9R45).", "Our DFT code, r²SCAN DFPT Γ-point phonons, permittivity and Born charges with their ground state (4 atoms, 256 k-points, 864-point k-mesh for the density and further k-points of its own for the field's response): 62 s on 4 vCPUs (Intel Xeon 6975P-C).", "pydefect, finite-size charge corrections, 18 runs: 2 to 3 s each on 4 vCPUs (AMD EPYC), summing to 44 s.", "Its runs, timed or not, include those on the perfect crystal, and the semilocal search for the defect's structures."]}}